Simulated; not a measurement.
{"formula": "K2CN4O5", "space_group": "P2_1/c", "property": "electric field gradients and quadrupole couplings", "method": {"name": "r²SCAN", "program": "dft", "known_error": "In our tests on 74 crystals, 83 quadrupole couplings of various elements lay typically 10% from the measured ones, and within 25% four times in five, though small ones can be far off."}, "notes": ["The gradients are for atoms at rest. Vzz is the tensor's principal value of largest size. A coupling is the size of eQVzz/h, for the isotope's tabulated quadrupole moment Q (Stone, IAEA, INDC(NDS)-0833, 2021). A site's number counts its element's sites in the structure's order.", "The remaining notes are on the crystal's structure and ground state.", "The gap in r²SCAN is typically 20 to 30% too narrow, by our tests."], "caution": "Some of these results are doubtful; see the notes after them.", "structure": {"cell": {"a": 6.821, "b": 7.35, "c": 14.076, "beta": 110.03}, "sites": [["K", "4e", 0.1347, 0.0304, 0.2223], ["K", "4e", 0.3432, 0.2435, 0.4848], ["C", "4e", 0.2304, 0.6084, 0.1349], ["N", "4e", 0.1626, 0.7044, 0.9683], ["N", "4e", 0.2825, 0.6123, 0.0478], ["N", "4e", 0.3941, 0.0192, 0.793], ["N", "4e", 0.4127, 0.5603, 0.2131], ["O", "4e", 0.006, 0.7054, 0.4651], ["O", "4e", 0.0633, 0.6483, 0.145], ["O", "4e", 0.2223, 0.7022, 0.893], ["O", "4e", 0.2366, 0.108, 0.7918], ["O", "4e", 0.4491, 0.5134, 0.6272]], "relaxed_in": "r²SCAN", "starting_structure": "a calculated one from the Materials Cloud three-dimensional crystals database, as copied in the data set Massive Atomic Diversity"}, "values": {"sites": {"K1": {"Vzz_1e21_V_per_m2": -1.69, "asymmetry": 0.6, "isotope": "39K", "quadrupole_coupling_size_MHz": 2.46, "highest_NQR_line_MHz": 1.3}, "K2": {"Vzz_1e21_V_per_m2": 1.06, "asymmetry": 0.98, "isotope": "39K", "quadrupole_coupling_size_MHz": 1.54, "highest_NQR_line_MHz": 0.885}, "C": {"Vzz_1e21_V_per_m2": 2.92, "asymmetry": 0.1}, "N1": {"Vzz_1e21_V_per_m2": 1.03, "asymmetry": 0.33, "Vzz_axis": "at 17° to its shortest bond (to O)", "isotope": "14N", "quadrupole_coupling_size_MHz": 0.51, "highest_NQR_line_MHz": 0.425}, "N2": {"Vzz_1e21_V_per_m2": 9.75, "asymmetry": 0.39, "Vzz_axis": "at 16° to its shortest bond (to N)", "isotope": "14N", "quadrupole_coupling_size_MHz": 4.82, "highest_NQR_line_MHz": 4.09}, "N3": {"Vzz_1e21_V_per_m2": -1.38, "asymmetry": 0.77, "Vzz_axis": "at 73° to its shortest bond (to O)", "isotope": "14N", "quadrupole_coupling_size_MHz": 0.683, "highest_NQR_line_MHz": 0.643}, "N4": {"Vzz_1e21_V_per_m2": 9.61, "asymmetry": 0.36, "Vzz_axis": "at 17° to its shortest bond (to N)", "isotope": "14N", "quadrupole_coupling_size_MHz": 4.75, "highest_NQR_line_MHz": 3.99}, "O1": {"Vzz_1e21_V_per_m2": 21.2, "asymmetry": 0.96, "isotope": "17O", "quadrupole_coupling_size_MHz": 13.1, "highest_NQR_line_MHz": 3.49}, "O2": {"Vzz_1e21_V_per_m2": -14.9, "asymmetry": 0.33, "isotope": "17O", "quadrupole_coupling_size_MHz": 9.22, "highest_NQR_line_MHz": 2.71}, "O3": {"Vzz_1e21_V_per_m2": 21.8, "asymmetry": 0.85, "isotope": "17O", "quadrupole_coupling_size_MHz": 13.5, "highest_NQR_line_MHz": 3.66}, "O4": {"Vzz_1e21_V_per_m2": 21.7, "asymmetry": 0.83, "isotope": "17O", "quadrupole_coupling_size_MHz": 13.4, "highest_NQR_line_MHz": 3.65}, "O5": {"Vzz_1e21_V_per_m2": 21.9, "asymmetry": 0.82, "isotope": "17O", "quadrupole_coupling_size_MHz": 13.5, "highest_NQR_line_MHz": 3.69}}}, "ground_state": {"method": "r²SCAN", "program": "dft", "energy_above_hull_meV_per_atom": 390, "magnetic_order": "none"}, "notes_on_the_results": {"notes": ["By Löwdin's projections, N2's p orbital along the axis of Vzz holds 0.98 electrons, and the two across it 1.47 each on average; N3's p orbital along the axis of Vzz holds 1.11 electrons, and the two across it 1.05 each on average; N4's p orbital along the axis of Vzz holds 0.98 electrons, and the two across it 1.46 each on average. These counts move charge from anions to cations, so they compare only between sites with like neighbours, and to about 0.03 electron. In our tests such counts followed large changes of a gradient, but not always those of about 10%.", "Where the asymmetry is near 1, Vzz's sign and axis say little."]}, "run_times": {"this_property": ["r²SCAN single point with electric field gradients (48 atoms, 75 k-points): 46 s on 16 vCPUs (Intel Xeon).", "r²SCAN single point (48 atoms, 75 k-points): 52 s on 16 vCPUs (Intel Xeon).", "Together these used 26 vCPU-minutes."]}}